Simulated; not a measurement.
{"formula": "LiNp2VO8", "space_group": "Cmmm", "property": "relaxed structure and formation energy", "method": {"name": "r²SCAN", "program": "dft", "known_error": "On compounds of Pa to Cm in our tests, with or without rVV10, it missed over 50 measured formation enthalpies by 0.07 to 0.08 eV per atom and 147 volumes by 2.2% on average."}, "notes": ["A learned potential took the relaxation's first steps, and DFT finished it. No distortion of lower symmetry was looked for, except any that an order of spins or orbitals brings, so the crystal may be unstable against one.", "The values with spin–orbit coupling rest on a further run, with no atom moved and the spins started along c. All the others leave it out. With Pa to Cm we haven't tested the coupling's effect on the formation energy against measurement, and it can differ much between functionals and between programs.", "The hull is built from a list of measured and predicted phases of these elements, in the same method. Most of those were relaxed by a learned potential and then loosely by DFT, which in a few left the potential's cell as it was.", "In our tests the cohesive energies of 22 transition metals missed by 0.4 eV per atom on average, and a compound carries its elements' errors in proportion.", "In our tests the cohesive energies of Th to Cm missed by up to 1 eV per atom.", "The states at the Fermi level are averaged over about 0.1 eV.", "A label such as O1 counts that element's sites, in the structure's order.", "The formation energy is relative to bcc Li, α-Np, bcc V and O₂ molecules.", "Our list of phases has no other structure of this formula, so none was compared.", "A partly filled 5f shell has several states in r²SCAN, and a calculation can end in one that is up to 0.1 eV per atom above the lowest, with another gap and another ranking of the magnetic orders.", "The moments on neptunium are the spins alone, without the orbital moment, which opposes the spin and is usually as large or larger. The real moments on neptunium, and their order, may be quite different, or they may vanish.", "Neptunium has no stable isotope, so this crystal is radioactive.", "Without a U, r²SCAN can turn an insulating oxide or halide with moments into a metal.", "r²SCAN can give a metal moments that are too large, or that the real one lacks, and can choose the wrong order."], "caution": "Some of these results are doubtful; see the notes after them.", "values": {"formation_energy_eV_per_atom": -2.84, "energy_above_hull_meV_per_atom": 148, "cohesive_energy_eV_per_atom": 5.98, "band_gap_eV": 0.0, "states_at_fermi_level_per_eV_per_atom": 0.14, "unenhanced_sommerfeld_coefficient_mJ_per_K2_per_mol_of_atoms": 0.32, "density_g_per_cm3": 7.53, "volume_Å3_per_atom": 12.13, "magnetic_order": "ferromagnetic", "kind_of_order_is_decided_in_this_method": true, "net_moment_μB_per_formula_unit": 4.0, "formation_energy_with_spin_orbit_eV_per_atom": -2.877, "band_gap_with_spin_orbit_eV": 0.0, "states_at_fermi_level_with_spin_orbit_per_eV_per_atom": 0.16, "dimensions_of_bonding": 3, "is_polar": false, "nearest_neighbours_Å": {"V–O": 1.84, "Np–O": 1.97, "Li–O": 1.99}, "neighbours": {"Li": "6 O (2 at 1.99 and 4 at 2.29 Å, the nearest two 180° apart) [LiO₆ octahedron, uneven bonds, angles 69 to 111°]", "Np": "6 O (2 at 1.97, 2 at 2.11 and 2 at 2.25 Å) [NpO₆ octahedron, uneven bonds, angles 73 to 104°]", "V": "6 O (2 at 1.84 and 4 at 2.02 Å) [VO₆ octahedron, uneven bonds, angles 79 to 101°]", "O1": "1 Li at 1.99 Å and 2 Np at 2.11 Å", "O2": "1 V at 1.84 Å and 2 Np at 2.25 Å", "O3": "1 Np at 1.97 Å, 1 V at 2.02 Å and 1 Li at 2.29 Å"}, "shortest_distances_of_other_pairs_Å": {"Np–Np": 3.39, "Li–V": 3.45, "Li–Np": 3.66, "Np–V": 3.69}, "lowest_mixture_of_other_formulas": [{"formula": "Np2O5", "space_group": "C2/c", "share_of_atoms": 0.583, "formation_energy_eV_per_atom": -3.315, "structure_is_from": "the Materials Project"}, {"formula": "LiVO3", "space_group": "C2/c", "share_of_atoms": 0.417, "formation_energy_eV_per_atom": -2.531, "structure_is_from": "the Materials Project"}], "energy_above_that_mixture_meV_per_atom": 148}, "structure": {"cell": {"a": 6.496, "b": 6.504, "c": 6.89}, "sites": [["Li", "2a", 0, 0, 0], ["Np", "4l", 0, 0.5, 0.2462], ["V", "2d", 0, 0, 0.5], ["O", "4i", 0, 0.306, 0], ["O", "4j", 0, 0.2825, 0.5], ["O", "8o", 0.1989, 0, 0.2741]], "relaxed_in": "r²SCAN", "before_relaxation": {"source": "a calculated one from the Alexandria database", "space_group": "Cmmm", "cell": {"a": 6.577, "b": 6.661, "c": 6.917}, "sites": [["Li", "2a", 0, 0, 0], ["Np", "4l", 0, 0.5, 0.2477], ["V", "2d", 0, 0, 0.5], ["O", "4i", 0, 0.3119, 0], ["O", "4j", 0, 0.2975, 0.5], ["O", "8o", 0.2041, 0, 0.2664]]}}, "notes_on_the_results": {"notes": ["Through its 6 O, Li shares edges with 2 V, and corners with 8 Np. Through its 6 O, Np shares edges with 2 Np, and corners with 4 Li and 4 V. Through its 6 O, V shares edges with 2 Li, and corners with 8 Np.", "It has no gap, as the valence and conduction bands overlap, by at least 0.33 eV. r²SCAN puts the filled 5f levels of neptunium too high and the empty ones too low, which can close a gap, and then makes its magnetic order unreliable.", "With spin–orbit coupling it has no gap, as the valence and conduction bands, of both spins together, overlap by at least 0.37 eV. Without it there is none, as they overlap by at least 0.33 eV. The two overlaps come from different k-points, so a change in them needn't all be the coupling's."]}, "run_times": {"relaxation_and_ground_state": ["The learned potential PET-OMat, first guess at the structure, which DFT may not use (12 atoms): 9 s on 4 vCPUs (AMD EPYC).", "r²SCAN single point, 7 runs (12 atoms): from 25 s (72 k-points, spin-polarised) to 53 s (192 k-points, spin-polarised, light settings) on 4 vCPUs (Intel Xeon), summing to 4.7 min.", "r²SCAN single point, 26 runs (spin-polarised): from 7 s (24 atoms, 96 k-points, light settings) to 2.2 min (24 atoms, 128 k-points, light settings) on 16 vCPUs, summing to 21 min.", "r²SCAN relaxation, 5 runs (spin-polarised): from 32 s (12 atoms, 256 k-points, 3 steps) to 3.6 min (24 atoms, 72 k-points, 13 steps) on 16 vCPUs, summing to 8.1 min.", "r²SCAN single point with band energies, 4 runs (12 atoms, 640 k-points, spin-polarised): from 23 s (bands at 33 k-points) to 60 s (bands at 244 k-points) on 16 vCPUs, summing to 3.0 min.", "r²SCAN single point with density of states (12 atoms, 245 k-points, 1,960-point k-mesh for the density of states, spin-polarised): 63 s on 16 vCPUs (Intel Xeon).", "r²SCAN+SOC single point with density of states (12 atoms, 245 k-points, 1,960-point k-mesh for the density of states): 3.8 min on 16 vCPUs (Intel Xeon).", "r²SCAN+SOC single point with band energies (12 atoms, 245 k-points, bands at 17 k-points): 2.1 min on 16 vCPUs (Intel Xeon).", "Together these used 11 vCPU-hours."]}}